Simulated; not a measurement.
{"formula": "Ca4Ag3Au2", "space_group": "P-3m1", "property": "electric field gradients and quadrupole couplings", "method": {"name": "r²SCAN", "program": "dft", "known_error": "These runs use's own PAW data, which differ from the ground state's."}, "notes": ["The gradients are for atoms at rest. Vzz is the tensor's principal value of largest size. A coupling is the size of eQVzz/h, for the isotope's tabulated quadrupole moment Q (Stone, IAEA, INDC(NDS)-0833, 2021). A site's number counts its element's sites in the structure's order.", "Spin–orbit coupling is left out, which can move the gradients at and beside Au. In our tests it moved some heavy elements' by next to nothing, and Bi's in Bi₂Se₃ by over half."], "caution": "Some of these results are doubtful; see the notes after them.", "values": {"sites": {"Ca1": {"Vzz_1e21_V_per_m2": 0.37, "asymmetry": 0.0, "isotope": "43Ca", "quadrupole_coupling_size_MHz": 0.36, "highest_NQR_line_MHz": 0.077}, "Ca2": {"Vzz_1e21_V_per_m2": 1.5, "asymmetry": 0.0, "isotope": "43Ca", "quadrupole_coupling_size_MHz": 1.48, "highest_NQR_line_MHz": 0.317}, "Ag1": {"Vzz_1e21_V_per_m2": -5.84, "asymmetry": 0.0}, "Ag2": {"Vzz_1e21_V_per_m2": -0.21, "asymmetry": 0.0}, "Au": {"Vzz_1e21_V_per_m2": -13.8, "asymmetry": 0.0, "Vzz_axis": "along c (along its bonds to Ag and Ca)", "isotope": "197Au", "quadrupole_coupling_size_MHz": 182, "highest_NQR_line_MHz": 91.2}}}, "structure": {"cell": {"a": 4.946, "c": 10.16}, "sites": [["Ca", "2c", 0, 0, 0.3307], ["Ca", "2d", "1/3", "2/3", 0.1101], ["Ag", "1a", 0, 0, 0], ["Ag", "2d", "1/3", "2/3", 0.5135], ["Au", "2d", "1/3", "2/3", 0.8035]], "relaxed_in": "r²SCAN", "starting_structure": "a calculated one from the Alexandria database"}, "ground_state": {"method": "r²SCAN", "program": "dft", "energy_above_hull_meV_per_atom": 58, "magnetic_order": "none"}, "notes_on_the_results": {"notes": ["By Löwdin's projections in the DFT code, Au's d orbitals hold 9.70 electrons, and dxy + dx²−y² − (dxz + dyz)/2 − dz² is −0.01, with z along the axis of Vzz. These counts move charge from anions to cations, so they compare only between sites with like neighbours, and to about 0.03 electron. A positive imbalance makes Vzz more positive, but uneven p orbitals, which aren't counted, often outweigh it.", "The gradient at Au is less sure than the known error says. Those of linear gold(I) were 11 to 38% too small, and those of square-planar gold(III) up to 1.9 mm/s off, most of all where the measured one is near zero.", "At Ca1, Ca2, Ag1 and Ag2, a coarser mesh of k-points may change the gradient by up to a quarter, or by 0.04 × 10²¹ V/m² where it is small."]}, "run_times": {"this_property": ["r²SCAN single point with electric field gradients (9 atoms, 2,312 k-points): 1.7 min on 4 vCPUs (Intel Xeon).", "r²SCAN single point with electric field gradients on a coarser k-mesh as a check (9 atoms, 1,125 k-points): 94 s on 4 vCPUs (Intel Xeon).", "r²SCAN single point (9 atoms, 500 k-points): 28 s on 4 vCPUs (AMD EPYC).", "Together these used 15 vCPU-minutes."]}}